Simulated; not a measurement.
{"material": "amorphous SiO₂/largely crystalline HfO₂ with an oxide layer of Po, at 10.9×10¹⁴ cations/cm²", "family": "thinner and thicker dipole layers between amorphous silica and largely crystalline hafnia", "design": {"dopant": "Po", "codopant": null, "share": 50, "cations": 12}, "added_cations_1e14_per_cm2": {"Po": 10.88}, "method": "Learned potentials made this structure. NEP89 quenched the two films, and PET-MAD relaxed them, and then, with every mass set to 25 u, melted the middle of the stack at 5000 K, held it at 3200 K for 4.5 ps, cooled it to 1400 K in 9 ps and then to 100 K, and relaxed it. r²SCAN at 500 eV (PAW, Γ point, dipole correction) then relaxed it for up to 12 steps, towards 0.12 eV/Å. Atoms tagged 0 stayed where the potentials put them, and those tagged 2 moved as one body. The undoped stacks' and crystalline oxides' values were calculated beforehand in the DFT code, with the same PAW files. A threshold shift is the vacuum step of a blank, which is the same stack with a layer of HfO₂, less this stack's. The blank's layer has as many cations as this one. What HSE06 adds to the blank is taken from a blank with eight. No cell was tested for whether bonds still join the silica to the hafnia.", "check_against_measurements": "At this dose the method failed its check. With La, Al and Y, mean shifts from the blank were 0.37 V off, where predicting no shift gives 0.29, though the three came out in the measured order. From the stack with no layer, which wasn't the check's zero, they were 0.20 V off. The measured values were interpolated or scaled from other doses, and the other elements and quantities are unchecked at this one. No measured shift was compared for Po.", "limits": "There is no silicon channel, gate metal or fixed charge, and the layer was put at the interface by hand. The potentials have no explicit long-range electrostatics. PET-MAD's energies favour large dipoles more than r²SCAN's do, so it probably exaggerates differences between layers. The slab's free faces can set its gap. The melt's height is fixed by an assumed volume for each oxide, which the added thickness mostly repeats.", "note": "This is one small glass. Its step scatters from glass to glass by 0.6 to 1.2 V, depending on the layer, so only the mean of many is a prediction. A state's shares are as the DFT code divides it among the atoms, and another division would give other shares.", "zero_of_the_shifts": "The blank only adds HfO₂ to HfO₂, which should shift nothing, yet its vacuum step lies 0.41 ± 0.05 V from that of the stack with no layer, for an unknown cause. So the zero of these shifts is unsure by about that much, and those from the blank were mostly more negative than the measured ones.", "threshold_shift_of_all_cells_V": {"mean": -0.994, "standard_error": 0.062, "cells": 125, "mean_from_the_stack_with_no_layer": -0.578}, "r2SCAN": {"vacuum_step_hafnia_less_silica_eV": -0.767, "slab_gap_eV": 2.98, "highest_filled_state_shares": {"O": 0.83, "Si": 0.0, "Hf": 0.03, "Po": 0.14}, "lowest_empty_state_shares": {"O": 0.5, "Si": 0.01, "Hf": 0.02, "Po": 0.47}, "threshold_shift_V": -1.362, "largest_force_left_eV_per_angstrom": 0.11, "dopants": {"Po": {"effective_coordination_number": 4.43, "oxygen_bond_angstrom": 2.138, "share_of_its_oxygens_on_Si": 0.32, "share_of_its_oxygens_on_Hf": 0.48}}, "Si_O_Si_bridges": 41, "oxygens_on_one_Si": 14, "O_O_bonds": 0}, "structure_from_the_learned_potentials": {"cell_angstrom": [10.5, 10.5, 31.0], "elements": "O Si O O O O O O O O O O O Si Si Si O O Si Si O O O O Si Si O Si Si O Si O Si O O O O Si O Si Si O O O Si O O O O O Si O O O O O O O Si O Si O Si O O Si Si Si Si O O O O Hf O O O Hf O O O Hf O O Hf O O Hf Hf O O Hf O O O O Hf O O O O Hf Hf O Hf O Hf Hf O Hf O O O Hf O O Hf O O Hf O O O Hf Hf O Hf O O O O Hf Hf O O Hf O O O O O Hf O O O Po O O Po O O Po Po O O O O Po O O Po Po Po O O O O O O Po Po O O O Po Po O O O O", "tags": "100110001110111100110010000011100110110001111101011010011110000111001100121121222111221122211111122121222221211212221121221121112212211221112221111111111111111111111111111111111111", "positions_angstrom": [[7.938, 6.902, 13.604], [8.002, 7.991, 5.98], [7.133, 3.147, 7.351], [7.815, 6.566, 9.454], [2.935, 6.488, 10.87], [8.863, 3.274, 5.443], [6.727, 7.056, 5.594], [1.797, 2.548, 8.43], [9.809, 8.44, 12.732], [6.814, 4.045, 13.557], [4.918, 2.244, 11.094], [3.029, 1.208, 6.516], [0.914, 9.621, 11.168], [5.756, 9.985, 13.357], [0.105, 5.155, 11.229], [3.426, 2.762, 11.324], [7.755, 9.486, 5.318], [6.931, 1.698, 5.094], [3.931, 9.953, 15.624], [2.513, 4.763, 13.343], [6.109, 5.636, 7.726], [7.339, 0.576, 7.455], [0.22, 4.125, 9.934], [2.779, 5.827, 8.332], [5.842, 5.8, 6.139], [6.678, 1.872, 8.222], [9.803, 2.257, 7.899], [6.895, 0.259, 5.896], [4.724, 9.215, 9.474], [9.139, 4.821, 11.85], [9.379, 7.568, 14.054], [10.271, 7.116, 8.111], [10.006, 3.238, 6.581], [3.513, 8.979, 10.478], [9.352, 3.13, 14.485], [5.298, 10.439, 5.898], [5.184, 5.552, 9.996], [6.054, 1.148, 10.858], [10.113, 4.796, 7.026], [2.876, 5.554, 6.732], [8.895, 7.682, 8.77], [7.071, 1.926, 9.808], [0.207, 6.786, 10.928], [5.736, 10.312, 10.038], [10.324, 8.376, 11.204], [5.2, 8.604, 12.6], [8.03, 8.326, 7.565], [3.156, 3.936, 10.222], [1.516, 6.285, 6.147], [0.458, 2.473, 18.575], [1.011, 0.781, 11.415], [4.183, 9.732, 8.064], [6.967, 9.617, 14.319], [0.881, 2.665, 5.931], [4.234, 6.1, 6.008], [9.268, 8.68, 9.992], [1.221, 4.83, 12.346], [2.161, 4.5, 14.897], [3.518, 5.451, 9.796], [3.01, 3.944, 6.539], [10.464, 6.344, 6.688], [6.355, 4.455, 5.324], [4.367, 0.51, 7.102], [3.35, 3.462, 12.789], [0.09, 1.47, 10.256], [6.21, 6.447, 9.09], [2.219, 2.569, 6.85], [7.271, 3.165, 5.738], [0.332, 2.644, 9.176], [5.598, 7.913, 9.108], [9.401, 7.14, 5.681], [5.075, 1.674, 8.004], [5.895, 7.07, 15.686], [9.116, 9.942, 25.478], [2.062, 7.072, 20.202], [7.373, 4.554, 22.023], [5.616, 8.479, 24.084], [9.172, 5.651, 21.832], [2.116, 0.702, 23.898], [2.117, 3.227, 24.086], [7.367, 0.736, 25.853], [7.332, 8.264, 20.514], [2.212, 1.636, 20.212], [0.358, 1.752, 22.205], [7.365, 7.36, 24.374], [3.865, 5.987, 25.845], [0.585, 9.805, 21.404], [3.821, 3.153, 20.563], [2.117, 9.944, 25.479], [3.868, 8.794, 25.905], [9.114, 0.696, 23.895], [5.596, 0.305, 21.788], [2.078, 4.224, 20.279], [5.738, 6.898, 20.231], [3.395, 2.54, 18.135], [7.39, 7.104, 22.24], [7.31, 3.043, 20.596], [3.867, 0.736, 25.849], [2.117, 8.477, 24.087], [3.902, 7.221, 18.006], [5.617, 5.953, 23.893], [2.04, 5.762, 21.775], [3.866, 2.112, 24.378], [9.116, 3.222, 24.089], [5.616, 4.696, 25.474], [7.363, 3.546, 25.904], [3.865, 7.363, 24.376], [0.383, 3.054, 20.546], [7.365, 8.794, 25.901], [9.164, 1.548, 17.958], [3.831, 9.801, 21.795], [0.368, 3.543, 25.904], [0.341, 4.496, 22.042], [5.617, 9.945, 25.478], [9.118, 8.473, 24.086], [0.364, 5.984, 25.854], [9.096, 0.35, 21.753], [3.874, 7.03, 22.181], [9.12, 5.946, 23.893], [2.228, 0.442, 21.823], [2.111, 5.951, 23.895], [3.867, 3.546, 25.904], [8.388, 5.489, 15.857], [1.808, 0.988, 18.131], [0.366, 7.357, 24.379], [2.949, 0.458, 16.437], [5.586, 5.635, 21.798], [5.587, 1.949, 16.295], [0.367, 8.793, 25.906], [7.366, 5.987, 25.845], [2.492, 1.439, 11.16], [2.116, 4.695, 25.477], [7.365, 2.109, 24.38], [0.316, 6.992, 22.275], [8.976, 9.407, 20.285], [0.367, 2.108, 24.378], [5.616, 3.228, 24.084], [0.35, 1.388, 16.34], [4.878, 4.605, 16.407], [10.228, 6.17, 17.684], [5.619, 0.702, 23.897], [9.116, 4.694, 25.478], [0.364, 0.734, 25.85], [7.251, 2.422, 18.532], [3.829, 4.546, 22.03], [5.85, 0.857, 18.199], [5.514, 1.725, 20.374], [9.101, 4.164, 20.187], [8.346, 5.778, 18.349], [7.406, 1.798, 22.217], [5.827, 9.613, 20.009], [3.979, 6.627, 16.069], [7.291, 5.486, 12.348], [6.428, 0.594, 12.338], [2.313, 9.71, 19.205], [4.485, 0.111, 14.204], [5.193, 9.681, 16.656], [3.795, 2.926, 16.132], [8.916, 6.766, 20.143], [9.074, 3.52, 17.174], [3.237, 7.973, 12.28], [7.532, 3.436, 15.658], [0.376, 8.734, 19.602], [9.071, 1.63, 20.205], [3.496, 6.106, 13.399], [0.594, 1.2, 12.897], [3.817, 1.882, 22.253], [7.334, 9.764, 22.046], [7.636, 10.42, 17.95], [7.16, 8.706, 16.227], [9.805, 1.07, 14.648], [0.03, 10.401, 18.362], [5.588, 4.19, 20.244], [3.281, 8.536, 15.187], [3.896, 8.064, 19.919], [10.433, 4.971, 15.895], [0.013, 6.447, 14.377], [7.586, 7.683, 18.254], [8.173, 1.38, 16.018], [9.176, 8.534, 15.318]]}, "structure_after_r2SCAN": {"cell_angstrom": [10.5, 10.5, 31.0], "elements": "O Si O O O O O O O O O O O Si Si Si O O Si Si O O O O Si Si O Si Si O Si O Si O O O O Si O Si Si O O O Si O O O O O Si O O O O O O O Si O Si O Si O O Si Si Si Si O O O O Hf O O O Hf O O O Hf O O Hf O O Hf Hf O O Hf O O O O Hf O O O O Hf Hf O Hf O Hf Hf O Hf O O O Hf O O Hf O O Hf O O O Hf Hf O Hf O O O O Hf Hf O O Hf O O O O O Hf O O O Po O O Po O O Po Po O O O O Po O O Po Po Po O O O O O O Po Po O O O Po Po O O O O", "tags": "100110001110111100110010000011100110110001111101011010011110000111001100121121222111221122211111122121222221211212221121221121112212211221112221111111111111111111111111111111111111", "positions_angstrom": [[8.128, 6.966, 13.701], [8.002, 7.991, 5.98], [7.133, 3.147, 7.351], [7.812, 6.578, 9.457], [3.002, 6.564, 10.754], [8.863, 3.274, 5.443], [6.727, 7.056, 5.594], [1.797, 2.548, 8.43], [10.1, 8.328, 12.672], [6.763, 4.076, 13.342], [4.959, 2.146, 11.077], [3.029, 1.208, 6.516], [1.045, 9.5, 10.961], [5.854, 9.736, 13.193], [0.066, 5.105, 11.169], [3.46, 2.664, 11.236], [7.755, 9.486, 5.318], [6.931, 1.698, 5.094], [3.913, 9.524, 15.339], [2.474, 4.589, 13.248], [6.109, 5.636, 7.726], [7.339, 0.576, 7.455], [0.16, 4.05, 9.915], [2.779, 5.827, 8.332], [5.842, 5.8, 6.139], [6.678, 1.872, 8.222], [9.803, 2.257, 7.899], [6.895, 0.259, 5.896], [4.76, 9.224, 9.467], [9.082, 4.938, 11.816], [9.628, 7.562, 14.046], [10.271, 7.116, 8.111], [10.006, 3.238, 6.581], [3.661, 9.123, 10.608], [9.246, 2.715, 14.149], [5.298, 10.439, 5.898], [5.228, 5.5, 10.007], [6.119, 1.085, 10.801], [10.113, 4.796, 7.026], [2.876, 5.554, 6.732], [8.895, 7.682, 8.77], [7.11, 1.94, 9.794], [0.289, 6.701, 10.794], [5.884, 10.279, 9.905], [10.459, 8.282, 11.094], [5.392, 8.279, 12.48], [8.03, 8.326, 7.565], [3.206, 3.919, 10.221], [1.516, 6.285, 6.147], [0.299, 1.974, 18.217], [1.108, 0.642, 11.3], [4.183, 9.732, 8.064], [7.041, 9.445, 14.191], [0.881, 2.665, 5.931], [4.234, 6.1, 6.008], [9.283, 8.64, 10.016], [1.175, 4.732, 12.28], [2.104, 4.313, 14.796], [3.558, 5.432, 9.772], [3.01, 3.944, 6.539], [10.464, 6.344, 6.688], [6.355, 4.455, 5.324], [4.367, 0.51, 7.102], [3.276, 3.253, 12.738], [0.11, 1.391, 10.238], [6.214, 6.431, 9.093], [2.219, 2.569, 6.85], [7.271, 3.165, 5.738], [0.326, 2.584, 9.17], [5.535, 7.863, 9.1], [9.401, 7.14, 5.681], [5.075, 1.674, 8.004], [5.786, 6.662, 15.311], [8.89, 9.3, 25.134], [1.826, 6.544, 19.863], [7.166, 3.945, 21.682], [5.39, 7.836, 23.741], [8.96, 5.071, 21.499], [1.89, 0.059, 23.554], [1.891, 2.584, 23.742], [7.141, 0.093, 25.51], [7.11, 7.687, 20.169], [1.96, 1.078, 19.891], [0.147, 1.132, 21.87], [7.139, 6.718, 24.03], [3.639, 5.344, 25.502], [0.386, 9.196, 21.043], [3.61, 2.578, 20.204], [1.891, 9.301, 25.135], [3.641, 8.152, 25.562], [8.888, 0.053, 23.551], [5.379, -0.271, 21.444], [1.866, 3.673, 19.932], [5.513, 6.34, 19.899], [3.267, 2.057, 17.916], [7.18, 6.496, 21.886], [7.111, 2.47, 20.273], [3.641, 0.094, 25.506], [1.891, 7.834, 23.743], [3.765, 6.905, 17.665], [5.391, 5.31, 23.549], [1.824, 5.19, 21.418], [3.64, 1.469, 24.035], [8.89, 2.579, 23.746], [5.39, 4.053, 25.131], [7.137, 2.903, 25.561], [3.639, 6.72, 24.032], [0.184, 2.473, 20.225], [7.139, 8.152, 25.557], [9.03, 1.057, 17.62], [3.614, 9.204, 21.429], [0.142, 2.9, 25.561], [0.113, 3.888, 21.693], [5.391, 9.302, 25.134], [8.892, 7.831, 23.743], [0.138, 5.342, 25.511], [8.882, -0.246, 21.41], [3.643, 6.427, 21.834], [8.894, 5.303, 23.55], [2.005, -0.143, 21.498], [1.885, 5.308, 23.552], [3.641, 2.903, 25.56], [8.27, 5.066, 15.539], [1.646, 0.445, 17.818], [0.14, 6.714, 24.036], [2.972, -0.013, 16.231], [5.371, 5.05, 21.45], [5.449, 1.534, 16.027], [0.141, 8.15, 25.562], [7.14, 5.344, 25.502], [2.538, 1.362, 10.974], [1.89, 4.052, 25.134], [7.139, 1.466, 24.036], [0.086, 6.389, 21.922], [8.766, 8.838, 19.921], [0.141, 1.466, 24.035], [5.39, 2.586, 23.74], [0.306, 0.902, 15.966], [4.738, 4.198, 16.299], [10.052, 5.671, 17.448], [5.393, 0.06, 23.553], [8.89, 4.051, 25.134], [0.138, 0.091, 25.506], [7.114, 1.845, 18.215], [3.623, 3.95, 21.672], [5.714, 0.308, 17.884], [5.318, 1.142, 19.998], [8.88, 3.627, 19.798], [8.151, 5.206, 18.057], [7.183, 1.175, 21.853], [5.614, 9.066, 19.616], [3.906, 6.193, 15.787], [7.289, 5.667, 12.395], [6.478, 0.436, 12.248], [2.127, 9.176, 18.863], [4.47, -0.255, 13.944], [5.205, 9.163, 16.308], [3.7, 2.519, 15.962], [8.705, 6.21, 19.798], [8.911, 3.094, 16.872], [3.35, 7.879, 12.265], [7.504, 2.996, 15.261], [0.173, 8.19, 19.234], [8.909, 1.076, 19.884], [3.487, 5.886, 13.233], [0.779, 0.877, 12.842], [3.612, 1.263, 21.888], [7.098, 9.159, 21.693], [7.486, 9.85, 17.54], [7.15, 8.229, 15.966], [9.711, 0.545, 14.336], [-0.142, 9.904, 18.029], [5.394, 3.613, 19.886], [3.222, 8.166, 14.819], [3.672, 7.55, 19.654], [10.296, 4.602, 15.635], [0.112, 6.347, 14.477], [7.363, 7.14, 17.923], [8.126, 0.952, 15.71], [9.462, 8.683, 15.187]]}, "run_times": ["melt and quench of 2 cells with the learned potential PET-MAD, 64 runs (180 atoms): 2,282 to 5,614 s each on 4 vCPUs (AMD EPYC, Intel Xeon).", "r²SCAN relaxation, 125 runs (180 atoms): 620 to 2,383 s each on 16 vCPUs (AMD EPYC, Intel Xeon).", "HSE06 single point, 4 runs (180 atoms): 995 to 1,113 s each on 16 vCPUs (AMD EPYC)."]}